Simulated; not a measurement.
{"formula": "Li3CaCoN3", "space_group": "R-3", "property": "Bader charges", "method": {"name": "r²SCAN, with Bader's analysis of the density", "program": "our DFT code", "known_error": "In our tests on over 100 crystals, our DFT code's and VASP's mean charges of an element differed by 0.01 e in the median, and by about 0.3 e at most, in perchlorates, where our DFT code's match a calculation with all the electrons."}, "notes": ["A Bader charge is not an oxidation state: in a salt it's usually smaller, and in an alloy it also counts how the atoms share the space.", "Our own script averages the atoms' charges, and gives any maximum of the density on a bond between two like atoms of a non-metal or metalloid to those atoms.", "Electrons between the atoms, as in an electride, count as an atom's unless the density has a maximum there.", "The remaining notes are on the crystal's structure and ground state.", "r²SCAN can give a metal moments that are too large, or that the real one lacks, and can choose the wrong order."], "caution": "The crystal's structure or ground state is in some doubt; see the notes after the results.", "structure": {"cell": {"a": 5.749, "c": 18.227}, "sites": [["Li", "18f", 0.0207, 0.386, 0.3713], ["Ca", "6c", 0, 0, 0.1628], ["Co", "6c", 0, 0, 0.4329], ["N", "18f", 0.0049, 0.3079, 0.587]], "relaxed_in": "r²SCAN", "starting_structure": "a calculated one from the Open Quantum Materials Database"}, "values": {"mean_charges_e": {"Li": 0.86, "Ca": 1.49, "Co": 0.99, "N": -1.68}, "mean_basin_volumes_Å3": {"Li": 3.0, "Ca": 12.5, "Co": 11.0, "N": 18.2}}, "ground_state": {"method": "r²SCAN", "program": "our DFT code", "energy_above_hull_meV_per_atom": 34, "magnetic_order": "ferromagnetic"}, "notes_on_the_results": {"notes": ["The remaining notes are on the crystal's structure and ground state.", "Without a U, r²SCAN may turn an insulating nitride with moments into a metal: in our tests HSE06 opened a gap of over 0.3 eV in 12 of 40 such metals."]}, "run_times": {"this_property": ["Our DFT code, r²SCAN single point with Bader charges (16 atoms, 675 k-points, spin-polarised): 50 s on 16 vCPUs (Intel Xeon)."]}}